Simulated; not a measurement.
{"formula": "LaAg8Zn4", "space_group": "I4/mmm", "property": "core-level shift in X-ray photoemission", "of": {"line": "Ag 3d", "reference": "silver, in space group 225"}, "method": {"name": "r²SCAN without spin–orbit coupling, with a core electron lifted to the Fermi level on one atom in a supercell of 39 atoms, and the valence electrons relaxed (ΔSCF). Our own script subtracts the reference crystal's result", "program": "VASP 6.6.1", "known_error": "In our tests on 43 lines of metals it missed the measured shifts by 0.3 eV on average, and Pd's and Pt's in intermetallics were about 0.6 too high."}, "notes": ["The sites of Ag are numbered as the structure lists them, and a value without a site is the mean over its atoms.", "A positive shift is a higher binding energy than the reference's. The initial-state part is from the level's depth in the ground state, and the screening part is positive where the hole is screened less well than in the reference. Satellites, vibrations and surfaces are left out.", "The level's depth is from the crystal's own cell, and the screening part from two runs of the supercell with the same settings, with the hole and without. There the hole's atom is a species of its own, and the others may have softer PAW files.", "The reference was calculated at its measured structure."], "structure": {"cell": {"a": 9.413, "c": 5.205}, "sites": [["La", "2a", 0, 0, 0], ["Ag", "8i", 0.3505, 0, 0], ["Ag", "8j", 0.28, 0.5, 0], ["Zn", "8f", 0.25, 0.25, 0.25]], "relaxed_in": "r²SCAN", "starting_structure": "a calculated one from the Open Quantum Materials Database"}, "values": {"binding_energy_from_the_fermi_level_eV": 368.58, "binding_energy_shift_eV": 0.28, "initial_state_part_eV": 0.33, "screening_part_eV": -0.06, "binding_energy_from_the_fermi_level_by_site_eV": {"Ag1": 368.5, "Ag2": 368.66}, "binding_energy_shift_by_site_eV": {"Ag1": 0.2, "Ag2": 0.36}, "initial_state_part_by_site_eV": {"Ag1": 0.23, "Ag2": 0.43}, "screening_part_by_site_eV": {"Ag1": -0.04, "Ag2": -0.08}, "counted_from": "the Fermi level", "reference_counted_from": "the Fermi level"}, "ground_state": {"method": "r²SCAN", "program": "our DFT code", "energy_above_hull_meV_per_atom": 0, "magnetic_order": "none"}, "run_times": {"this_property": ["VASP, r²SCAN ground state with its core levels, 2 runs: 19 s (1 atom, 23×23×23 k-mesh) and 5.1 min (13 atoms, 384 k-points) on 16 vCPUs (AMD EPYC).", "VASP, r²SCAN ΔSCF core-level binding energy from a ground state and a core-hole run, 3 runs: from 3.0 min (27 atoms, 4×4×4 k-mesh) to 14 min (39 atoms, 32 k-points) on 16 vCPUs, summing to 28 min.", "Together these used 8.9 vCPU-hours.", "Its runs, timed or not, include those on its reference."]}}